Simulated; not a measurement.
{"formula": "La2RuIn", "space_group": "Amm2", "property": "plasma frequency and Fermi velocity", "method": {"name": "r²SCAN", "program": "The DFT code and BoltzTraP2 26.3.1", "known_error": "In our tests on 28 metals, its plasma frequencies missed the measured ones by 13% in the median and were mostly too high, most of all in the magnets Fe and FeSn, at 1.7 and 2.6 times the measured."}, "notes": ["BoltzTraP2 interpolated the bands from 791 irreducible k-points. The sums over the Fermi surface are at 300 K, without spin–orbit coupling. The plasma frequency is Drude's, unscreened. All electrons are taken to have one mean free path λ, which isn't calculated. Correlations that make electrons heavier are left out."], "values": {"plasma_frequency_eV": 3.35, "rms_fermi_velocity_1e5_m_per_s": 4.21, "resistivity_times_mean_free_path_1e-16_ohm_m2": 19.2, "lowest_plasma_frequency_eV": 2.44, "highest_plasma_frequency_eV": 3.74, "resistivity_times_mean_free_path_along_best_axis_1e-16_ohm_m2": 15.2, "resistivity_times_mean_free_path_along_worst_axis_1e-16_ohm_m2": 35.4}, "structure": {"cell": {"a": 3.933, "b": 4.963, "c": 11.426}, "sites": [["La", "2a", 0, 0, 0], ["La", "2b", 0.5, 0, 0.3119], ["Ru", "2a", 0, 0, 0.7948], ["In", "2b", 0.5, 0, 0.6135]], "relaxed_in": "r²SCAN", "starting_structure": "a calculated one from the Alexandria database"}, "ground_state": {"method": "r²SCAN", "program": "dft", "energy_above_hull_meV_per_atom": 69, "magnetic_order": "none"}, "notes_on_the_results": {"notes": ["The plasma frequency is 3.74 eV along a, 3.69 along b and 2.44 along c, with a root mean square of 3.35. On their own k-mesh, these sums have 0.67 states per eV and atom at the Fermi level.", "The resistivity times λ is 15.2 × 10⁻¹⁶ Ω m² along b, 16.1 along a and 35.4 along c, with a harmonic mean of 19.2.", "The remaining notes are on the crystal's structure and ground state.", "Another structure of this formula, one built by analogy with a form of Ce₂RuAl, in space group P6_3cm, lies 44 meV per atom below the crystal."]}, "run_times": {"this_property": ["r²SCAN single point with band energies, 4 runs (4 atoms, 384 k-points): from 24 s (bands at 115 k-points) to 41 s (bands at 320 k-points) on 4 vCPUs (Intel Xeon), summing to 2.3 min.", "r²SCAN single point with band energies (4 atoms, 384 k-points, bands at 791 k-points): 20 s on 16 vCPUs (Intel Xeon).", "BoltzTraP2, band interpolation and Boltzmann transport, 3 runs (4 atoms, 4 bands): from 4 s (115 irreducible k-points) to 8 s (791 irreducible k-points) on 4 vCPUs (AMD EPYC), summing to 18 s.", "Together these used 16 vCPU-minutes."]}}